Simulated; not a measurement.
{"formula": "Ba4Nb2TcO12", "space_group": "R3m", "property": "relaxed structure and formation energy", "method": {"name": "r²SCAN", "program": "dft", "known_error": "On oxides and halides in our tests, it missed measured formation enthalpies by 0.07 eV per atom and volumes by 1% on average. Its competing phases and elements may have used any of our builds. Put on one zero, their energies agreed within 0.13 meV per atom in nine of ten, but about one magnetic run in fifty ended in another state."}, "notes": ["A learned potential took the relaxation's first steps, and DFT finished it. No distortion of lower symmetry was looked for, except any that an order of spins or orbitals brings, so the crystal may be unstable against one.", "The hull is built from a list of measured and predicted phases of these elements, in the same method. Most of those were relaxed by a learned potential and then loosely by DFT, which in a few left the potential's cell as it was.", "In our tests the cohesive energies of 22 transition metals missed by 0.4 eV per atom on average, and a compound carries its elements' errors in proportion.", "The density takes Tc's mass number as 98.", "A label such as Ba1 counts that element's sites, in the structure's order.", "The formation energy is relative to bcc Ba, bcc Nb, hcp Tc and O₂ molecules.", "Our list of phases has no other structure of this formula, so none was compared.", "Technetium has no stable isotope, so this crystal is radioactive.", "r²SCAN can choose the wrong magnetic order, or give one to a crystal that really has none."], "caution": "Some of these results are doubtful; see the notes after them.", "structure": {"cell": {"a": 5.786, "c": 27.95}, "sites": [["Ba", "3a", 0, 0, 0], ["Ba", "3a", 0, 0, 0.1548], ["Ba", "3a", 0, 0, 0.4217], ["Ba", "3a", 0, 0, 0.5803], ["Nb", "3a", 0, 0, 0.2893], ["Nb", "3a", 0, 0, 0.7134], ["Tc", "3a", 0, 0, 0.8683], ["O", "9b", 0.1632, 0.8368, 0.3284], ["O", "9b", 0.1638, 0.8362, 0.7438], ["O", "9b", 0.1672, 0.8328, 0.9137], ["O", "9b", 0.1761, 0.8239, 0.5039]], "relaxed_in": "r²SCAN", "before_relaxation": {"source": "a calculated one from the Open Quantum Materials Database", "space_group": "R3m", "cell": {"a": 5.793, "c": 28.109}, "sites": [["Ba", "3a", 0, 0, 0], ["Ba", "3a", 0, 0, 0.1547], ["Ba", "3a", 0, 0, 0.4225], ["Ba", "3a", 0, 0, 0.5794], ["Nb", "3a", 0, 0, 0.2892], ["Nb", "3a", 0, 0, 0.7136], ["Tc", "3a", 0, 0, 0.8678], ["O", "9b", 0.1646, 0.8354, 0.3282], ["O", "9b", 0.1659, 0.8341, 0.7442], ["O", "9b", 0.1656, 0.8344, 0.9131], ["O", "9b", 0.175, 0.825, 0.502]]}}, "values": {"formation_energy_eV_per_atom": -2.896, "energy_above_hull_meV_per_atom": 7, "cohesive_energy_eV_per_atom": 6.13, "band_gap_eV": 0.25, "gap_is_direct": false, "least_direct_gap_eV": 0.34, "density_g_per_cm3": 6.3, "volume_Å3_per_atom": 14.22, "magnetic_order": "ferromagnetic", "kind_of_order_is_decided_in_this_method": false, "net_moment_μB_per_formula_unit": 1.0, "dimensions_of_bonding": 3, "is_polar": true, "nearest_neighbours_Å": {"Tc–O": 1.8, "Nb–O": 1.85, "Ba–O": 2.75}, "neighbours": {"Ba1 and Ba4": "12 O at 2.75 to 2.94 Å [BaO₁₂ cuboctahedron]", "Ba2": "12 O (3 at 2.76, 6 at 2.93 and 3 at 3.07 Å) [BaO₁₂ anticuboctahedron]", "Ba3": "12 O (3 at 2.90, 6 at 2.91 and 3 at 3.08 Å) [BaO₁₂ anticuboctahedron]", "Nb1": "6 O (3 at 1.97 and 3 at 2.04 Å) [NbO₆ octahedron]", "Nb2": "6 O (3 at 1.85 and 3 at 2.23 Å) [NbO₆ octahedron, uneven bonds, angles 83 to 101°]", "Tc": "6 O (3 at 1.80 and 3 at 2.10 Å) [TcO₆ octahedron, uneven bonds, angles 87 to 99°]", "O1": "2 Nb at 1.97 and 2.23 Å (173° apart) and 4 Ba (1 at 2.84, 2 at 2.90 and 1 at 3.08 Å)", "O2": "1 Nb at 1.85 Å and 4 Ba (1 at 2.75, 1 at 2.76 and 2 at 2.91 Å)", "O3": "1 Nb at 2.04 Å, 1 Tc at 2.10 Å (Nb–O–Tc 178°) and 4 Ba (2 at 2.89, 1 at 2.94 and 1 at 3.07 Å)", "O4": "1 Tc at 1.80 Å and 4 Ba (1 at 2.77, 1 at 2.90 and 2 at 2.93 Å)"}, "shortest_distances_of_other_pairs_Å": {"Ba–Nb": 3.54, "Ba–Tc": 3.57, "Ba–Ba": 3.82}, "lowest_mixture_of_other_formulas": [{"formula": "Ba5Nb4O15", "space_group": "P-3m1", "share_of_atoms": 0.632, "formation_energy_eV_per_atom": -3.21, "structure_is_from": "the Materials Project"}, {"formula": "Ba3Tc2O9", "space_group": "R-3m", "share_of_atoms": 0.368, "formation_energy_eV_per_atom": -2.376, "structure_is_by_analogy": true}], "energy_above_that_mixture_meV_per_atom": 7}, "notes_on_the_results": {"notes": ["Through its 12 O, each Ba shares faces with 7 Ba, 1 to 6 Nb and 0 to 3 Tc, and corners with 9 Ba, 0 to 3 Nb and 0 to 3 Tc. Through its 6 O, Nb1 shares faces with 8 Ba, and corners with 3 Nb (Nb–O–Nb 173°) and 3 Tc. Through its 6 O, Nb2 shares faces with 7 Ba, and corners with 3 Ba and 3 Nb (Nb–O–Nb 173°). Through its 6 O, Tc shares faces with 7 Ba, and corners with 3 Ba and 3 Nb.", "The magnetic order is undecided, since the lowest states are too close to rank with confidence.", "The band gap is indirect, from a point near k = (0.34, 0.33, 0.12) to the zone-boundary point k = (0, 0, 1.5). Both edges of the gap belong to the majority spin. The least direct gap within one spin lies at a point near k = (0.2, 0.2, 1.5). Here k is in the reciprocal axes of the conventional cell.", "Without a U, the gap in r²SCAN of a compound with moments on an open d shell can be several times too narrow."]}, "run_times": {"relaxation_and_ground_state": ["The learned potential PET-MAD, first guess at the structure, which DFT may not use (19 atoms): 11 s on 4 vCPUs (Intel Xeon).", "r²SCAN single point, 5 runs (19 atoms): from 10 s (49 k-points, light settings) to 16 s (49 k-points, spin-polarised, light settings) on 4 vCPUs, summing to 61 s.", "r²SCAN single point, 9 runs (spin-polarised): from 7 s (19 atoms, 128 k-points, light settings) to 2.8 min (76 atoms, 64 k-points, light settings) on 16 vCPUs, summing to 4.8 min.", "r²SCAN relaxation (19 atoms, 108 k-points, spin-polarised, 8 steps): 36 s on 16 vCPUs (Intel Xeon).", "r²SCAN single point with band energies, 2 runs (19 atoms, 196 k-points, spin-polarised): 14 s (bands at 44 k-points) and 23 s (bands at 69 k-points) on 16 vCPUs (AMD EPYC).", "Together these used 1.7 vCPU-hours."]}}